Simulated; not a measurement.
{"formula": "Ni2Pt", "space_group": "C2/m", "property": "electric field gradients and quadrupole couplings", "method": {"name": "r²SCAN", "program": "our DFT code", "known_error": "These runs use our DFT code's usual PAW data, as the ground state did."}, "notes": ["The gradients are for atoms at rest. Vzz is the tensor's principal value of largest size. A coupling is the size of eQVzz/h, for the isotope's tabulated quadrupole moment Q (Stone, IAEA, INDC(NDS)-0833, 2021). A site's number counts its element's sites in the structure's order.", "Spin–orbit coupling is left out, which can move the gradients at and beside Pt. In our tests it moved some heavy elements' by next to nothing, and Bi's in Bi₂Se₃ by over half.", "We haven't compared a gradient at Pt with measurement, so the known error doesn't cover it.", "The gradients are those of the magnetic state, whose order, uneven filling of the orbitals or slight distortion can give a site a gradient or an asymmetry that the structure's symmetry forbids. Where it makes a site's atoms differ, the largest is given. An NQR line leaves out the hyperfine field of that order, which would split it.", "The remaining notes are on the crystal's structure and ground state.", "r²SCAN can give a metal moments that are too large, or that the real one lacks, and can choose the wrong order."], "caution": "Some of these results are doubtful; see the notes after them.", "structure": {"cell": {"a": 8.098, "b": 3.696, "c": 5.171, "beta": 107.14}, "sites": [["Ni", "2a", 0, 0, 0], ["Ni", "2c", 0, 0, 0.5], ["Ni", "4i", 0.3316, 0, 0.1641], ["Pt", "4i", 0.34, 0, 0.6791]], "relaxed_in": "r²SCAN", "starting_structure": "a calculated one from the Alexandria database"}, "values": {"sites": {"Ni1": {"Vzz_1e21_V_per_m2": 0.47, "asymmetry": 0.17, "isotope": "61Ni", "quadrupole_coupling_size_MHz": 1.83, "highest_NQR_line_MHz": 0.921}, "Ni2": {"Vzz_1e21_V_per_m2": 0.95, "asymmetry": 0.08, "isotope": "61Ni", "quadrupole_coupling_size_MHz": 3.73, "highest_NQR_line_MHz": 1.86}, "Ni3": {"Vzz_1e21_V_per_m2": 1.24, "asymmetry": 0.45, "isotope": "61Ni", "quadrupole_coupling_size_MHz": 4.84, "highest_NQR_line_MHz": 2.5}, "Pt": {"Vzz_1e21_V_per_m2": 3.69, "asymmetry": 0.33, "Vzz_axis": "at 51° to its shortest bond (to Ni)"}}}, "ground_state": {"method": "r²SCAN", "program": "our DFT code", "energy_above_hull_meV_per_atom": 9, "magnetic_order": "ferromagnetic"}, "notes_on_the_results": {"notes": ["By Löwdin's projections in our DFT code, Pt's d orbitals hold 9.06 electrons, and dxy + dx²−y² − (dxz + dyz)/2 − dz² is −0.02, with z along the axis of Vzz. These counts move charge from anions to cations, so they compare only between sites with like neighbours, and to about 0.03 electron. A positive imbalance makes Vzz more positive, but uneven p orbitals, which aren't counted, often outweigh it.", "The gradient at Pt is what is left of large parts that cancel.", "The gradient at Ni1, Ni2 and Ni3 is less sure than the known error says. In our repeats of gradients over 0.3 × 10²¹ V/m² that passed our other checks, our DFT code's and VASP's sizes differed by over a quarter at 17 of 48 sites of Ni, against 4% of the sites of most other elements.", "At Ni1, Ni2 and Ni3, a coarser mesh of k-points may change the gradient by up to a quarter, or by 0.04 × 10²¹ V/m² where it is small."]}, "run_times": {"this_property": ["Our DFT code, r²SCAN single point with electric field gradients (6 atoms, 6,084 k-points, spin-polarised): 4.9 min on 16 vCPUs (Intel Xeon).", "Our DFT code, r²SCAN single point with electric field gradients on a coarser k-mesh as a check (6 atoms, 2,800 k-points, spin-polarised): 3.9 min on 16 vCPUs (Intel Xeon).", "Our DFT code, r²SCAN single point (6 atoms, 1,280 k-points, spin-polarised): 70 s on 16 vCPUs (AMD EPYC).", "Together these used 2.7 vCPU-hours."]}}